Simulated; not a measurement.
{"film": "amorphous Si₃N₄", "guest": "Os", "charge": "0", "method": "Plane-wave PAW DFT in our DFT code, at Γ, in fixed periodic cells with one added atom of the guest. Many starts were proposed by a learned potential, and r²SCAN found every structure here, with a cutoff of 330 eV, coarse grids and a held total spin. Energies are single points at those structures, with a free spin and the program's search for lower electronic states, in r²SCAN, r²SCAN+rVV10 and PBEsol at 570 eV, and in HSE06 and DD-PBE0 at 510 eV. (The cutoffs are smooth, and the program's warnings quote their upper ends, 10% higher.) Another method may prefer another site, spin or path than r²SCAN's. DD-PBE0 is PBE0 with 1/ε∞ of exact exchange, here 0.24. A full shell with a wide gap was tested for a magnetic state only in r²SCAN. There is no spin–orbit coupling, and no thermal or zero-point term. A cell's highest filled and lowest empty Kohn–Sham levels are given where they lie at the guest, shifted for its images, which can put them outside the gap.", "cells": "The film is modelled by 6 periodic cells, with no surface, which were chosen from 32 for a low energy, a wide gap and few dangling bonds. First learned NEP potentials quenched them from the melt at a median rate of about 20 K/ps and a chosen density, with springs against gas molecules, and the learned PET-MAD-S 1.6 annealed those. r²SCAN, in an earlier build of our DFT code, then aged each by keeping whichever of over 100 local disturbances lowered it, and r²SCAN+rVV10 relaxed it to zero stress. This record uses 4 of them.", "check_against_measurements": "This film and charge haven't been checked. In the method's main check, which it missed, singly charged ions' barriers in SiO₂ and As₂Se₃ were about a quarter too low. Six looser comparisons were from 56% too low to 31% too high, and four disputed or doubtful measurements were missed by factors of 2 to 9.", "known_errors": "Cells' barriers scatter by a median 21% of their mean. A missed chain leaves a barrier too high, and a missed site too low. Searched twice as hard from another seed, 11 barriers under 2.8 eV moved by a mean of 7% (37% at worst). Higher ones are usually too high: 11 moved by a mean of 12% (39% at worst), mostly downwards. The RPA, at r²SCAN's structures, differed from 113 full shells' barriers by a mean of 4%, and VASP's r²SCAN from 14 barriers by 1%. In cells four times as large, 9 barriers at charge +1 moved by a mean of 1.4%, and 3 other saddles weren't found again. Real films have rarer and deeper traps, and other defects, than a few small cells do.", "film_alone": {"atoms_in_a_cell": {"N": 64, "Si": 48}, "density_g_per_cm3": 3.08, "r²SCAN_permittivity_at_Γ_as_a_median_of_three_cells": {"static": 8.44, "optical": 4.11}, "gap_at_Γ_eV": {"r²SCAN": 3.44, "r²SCAN+rVV10": 3.4, "PBEsol": 2.91, "HSE06": 4.31, "DD-PBE0": 4.98}, "flaws_summed_over_these_cells": {"N with 4 bonds": 14, "N with 2 bonds": 8, "Si with 5 bonds": 6}}, "definitions": "A cell's barrier is the highest top on the lowest chain of hops found that takes the guest from its lowest site to a site at least 10 Å away, and counts from the lowest site. The search, in r²SCAN, pulled the guest from the low sites in many directions, ran elastic bands between some of them, converged the saddles that mattered, and relaxed to both sides of each. The other methods were run only at the first site and r²SCAN's one or two highest tops, so they can miss their own highest. It's that atom's own barrier, with no field and no other defect. The charge is the whole cell's, and the barrier has no correction for its images. The film's strain energy is that of its atoms as they stand, with the guest taken away, over the untouched film. Its lasting change compares the last site with the first, each emptied and relaxed. Two of the film's atoms count as bonded up to 0.33 Å over their covalent radii's sum, unless both are Si, Ge, B or P and they share two or more N, O or C neighbours. A bond is listed as broken or made only if their distance also changes by over 0.5 Å, and a metal's contacts with metals, Si or Ge aren't listed.", "this_charge's_mean_energy_over_the_stablest_at_mid-gap_eV": {"r²SCAN": 0.0, "HSE06": 0.0}, "mean_barrier_eV": {"r²SCAN": 4.39, "r²SCAN+rVV10": 4.36, "PBEsol": 3.9, "HSE06": 4.47, "DD-PBE0": 4.47}, "methods_spread_percent_of_r²SCAN's": 13, "methods_agree_on_the_cells'_order": true, "rates": {"about": "log₁₀ of the rate a second of such a move, from each method's mean barrier, with an assumed prefactor of 10¹³ a second, no field, and the film and the charge unchanged. An error of 0.2 eV is 1.5 powers of ten at 400 °C.", "100 °C": {"r²SCAN": -46.3, "r²SCAN+rVV10": -45.9, "PBEsol": -39.7, "HSE06": -47.4, "DD-PBE0": -47.4, "r²SCAN's_slowest_and_fastest_cells": [-58.5, -36.8]}, "400 °C": {"r²SCAN": -19.9, "r²SCAN+rVV10": -19.6, "PBEsol": -16.2, "HSE06": -20.5, "DD-PBE0": -20.5, "r²SCAN's_slowest_and_fastest_cells": [-26.6, -14.6]}}, "by_cell": {"cell 1": {"search": "13 paths that a learned potential proposed, 429 pulls (148 of them drawing together atoms of the film that had lost a bond) and 20 bands met 212 sites and 51 converged saddles, in 17,500 force calls, of which the last 7,808 gained little or nothing.", "barrier_eV": {"r²SCAN": 4.49, "r²SCAN+rVV10": 4.45, "PBEsol": 3.77, "HSE06": 4.44, "DD-PBE0": 4.46}, "r²SCAN": {"lowest_site": {"film's_bonds_changed": {"broken": {"Si–N": 5}, "made": {"Si–N": 4}}, "neighbours_Å": "N 2.16, N 2.25, N 2.25, Si 2.29, Si 2.33, N 2.45, N 2.45", "guest's_Bader_charge_e": -0.15, "cell's_moment_μB": 0, "highest_filled_level": {"over_the_film's_valence_edge_eV": 0.51, "share_on_the_guest": 0.46}, "lowest_empty_level": {"over_the_film's_valence_edge_eV": 2.4, "share_on_the_guest": 0.51}, "film's_strain_energy_eV": 5.8, "atoms_within_3.6_Å_of_the_guest_xyz": "N -0.70 0.37 2.01; N -1.56 -1.62 -0.15; N 0.87 -1.97 0.65; Si 2.16 0.28 0.71; Si 0.47 2.27 -0.28; N 1.01 -0.18 -2.22; N -1.32 2.06 -0.08; Si -1.98 1.33 1.46; Si -0.62 -2.73 0.75; Si 0.62 0.99 2.94; N 2.08 0.16 2.42; Si -3.18 -0.80 -0.22; Si 2.60 -1.03 -1.82; N -2.68 -0.63 -1.91; Si -1.86 -2.10 -1.84; N 3.26 -0.78 -0.23; N 1.44 2.48 -1.81; N 2.84 1.82 0.35; Si 1.00 1.37 -3.03; N -3.39 0.37 1.03"}, "highest_top": {"distance_from_the_lowest_site_Å": 4.2, "film's_bonds_changed_since_then": {"broken": {"Si–N": 6}, "made": {"Si–N": 8}}, "neighbours_Å": "N 2.09, N 2.16, N 2.18, N 2.28, Si 2.29, Si 2.42, N 2.49", "guest's_Bader_charge_e": -0.11, "cell's_moment_μB": 0, "highest_filled_level": {"over_the_film's_valence_edge_eV": 1.54, "share_on_the_guest": 0.47}, "lowest_empty_level": {"over_the_film's_valence_edge_eV": 2.72, "share_on_the_guest": 0.43}, "film's_strain_energy_eV": 2.5, "atoms_within_3.6_Å_of_the_guest_xyz": "N -1.01 1.11 1.45; N -0.76 1.10 -1.69; N 2.06 -0.70 0.17; N 0.04 -1.68 -1.54; Si -1.78 -0.58 1.31; Si 0.67 1.67 1.62; N 1.08 2.24 -0.06; Si -0.03 -0.20 -2.51; Si 1.53 -2.02 -0.70; Si 1.03 2.02 -1.78; Si -2.35 1.40 -1.36; N -2.71 -1.57 0.19; N 1.09 0.52 2.96; N 1.47 0.58 -2.80; N -1.10 -1.54 2.61; Si 0.43 -1.11 3.14"}, "hops": [{"top_eV": 1.92, "neighbours_at_the_top_Å": "N 2.17, N 2.23, N 2.23, Si 2.39, Si 2.46, N 2.62", "next_site_eV": 0.72, "neighbours_there_Å": "N 2.10, N 2.22, Si 2.27, N 2.29, Si 2.46, N 2.58", "guest_moves_Å": 1.2, "film's_largest_move_Å": 1.2, "lesser_sites_passed": 3}, {"top_eV": 4.22, "top_is": "the highest point of a pull or a band, as no saddle converged", "neighbours_at_the_top_Å": "N 2.03, N 2.17, N 2.17, Si 2.30, Si 2.31, N 2.35, N 2.59", "next_site_eV": 1.55, "neighbours_there_Å": "N 2.10, N 2.15, N 2.17, N 2.27, Si 2.29, N 2.31, Si 2.33, Si 2.48", "guest_moves_Å": 3.1, "film's_largest_move_Å": 1.4, "lesser_sites_passed": 7}, {"top_eV": 4.49, "neighbours_at_the_top_Å": "N 2.09, N 2.16, N 2.18, N 2.28, Si 2.29, Si 2.42, N 2.49", "next_site_eV": 1.95, "neighbours_there_Å": "N 2.09, N 2.24, N 2.27, Si 2.32, Si 2.37, N 2.44, Si 2.46", "guest_moves_Å": 5.2, "film's_largest_move_Å": 1.2, "lesser_sites_passed": 9}, {"top_eV": 3.61, "neighbours_at_the_top_Å": "N 1.89, N 2.36, Si 2.38, N 2.61", "next_site_eV": 1.89, "neighbours_there_Å": "N 2.09, N 2.12, Si 2.18, N 2.25, N 2.56", "guest_moves_Å": 3.2, "film's_largest_move_Å": 0.6, "lesser_sites_passed": 2}, {"top_eV": 4.02, "top_is": "the highest point of a pull or a band, as no saddle converged", "neighbours_at_the_top_Å": "N 2.09, Si 2.12, N 2.15, N 2.30, Si 2.41, N 2.54, Si 2.59", "next_site_eV": 1.89, "neighbours_there_Å": "N 2.15, N 2.15, Si 2.17, N 2.18, Si 2.35, N 2.48, Si 2.75", "guest_moves_Å": 0.8, "film's_largest_move_Å": 2.5, "lesser_sites_passed": 2}, {"top_eV": 3.8, "neighbours_at_the_top_Å": "N 1.87, N 2.07, Si 2.32, Si 2.32, Si 2.39, N 2.57", "next_site_eV": 2.18, "neighbours_there_Å": "N 1.81, Si 2.25, Si 2.30, N 2.32, N 2.41, N 2.41", "guest_moves_Å": 3.0, "film's_largest_move_Å": 2.3, "lesser_sites_passed": 4}], "film's_bonds_changed_at_the_end": {"broken": {"Si–N": 7}, "made": {"Si–N": 7}}, "lasting_change_in_the_film_eV": -0.94}}, "cell 2": {"search": "8 paths that a learned potential proposed, 810 pulls (241 of them drawing together atoms of the film that had lost a bond) and 28 bands met 194 sites and 50 converged saddles, in 25,468 force calls, of which the last 7,337 gained little or nothing.", "barrier_eV": {"r²SCAN": 3.69, "r²SCAN+rVV10": 3.65, "PBEsol": 3.61, "HSE06": 3.81, "DD-PBE0": 3.8}, "r²SCAN": {"lowest_site": {"film's_bonds_changed": {"broken": {"Si–N": 2}}, "neighbours_Å": "N 1.98, N 2.13, N 2.27, Si 2.29, Si 2.37, N 2.48", "guest's_Bader_charge_e": -0.3, "cell's_moment_μB": 2.0, "guest's_Hirshfeld_moment_μB": 1.24, "highest_filled_level": {"over_the_film's_valence_edge_eV": 0.46, "share_on_the_guest": 0.43}, "lowest_empty_level": {"over_the_film's_valence_edge_eV": 1.61, "share_on_the_guest": 0.52}, "film's_strain_energy_eV": 4.7, "atoms_within_3.6_Å_of_the_guest_xyz": "N -1.39 1.36 0.36; N 1.57 1.23 -0.77; N 0.25 -2.17 -0.63; Si -1.49 -1.67 -0.52; Si -0.98 0.10 -2.16; N 1.35 0.70 1.96; Si 1.24 -1.49 -2.01; Si -2.43 0.88 1.59; Si -1.53 2.58 -0.85; Si 1.38 2.82 -0.27; Si 1.00 -2.89 0.81; N 0.32 -0.54 -3.13; Si 2.69 -0.38 1.69; N -2.17 -1.20 -2.05; N -0.02 -2.44 2.13; N 2.42 -1.94 0.97; Si 3.07 0.49 -0.98; N -1.41 1.76 -2.37; Si 0.14 0.65 3.22; N -1.56 0.54 3.02; N 2.92 -1.05 -1.75; N -2.44 -2.53 0.66"}, "highest_top": {"distance_from_the_lowest_site_Å": 8.9, "film's_bonds_changed_since_then": {"broken": {"Si–N": 2}, "made": {"Si–N": 4}}, "neighbours_Å": "N 2.03, Si 2.25, N 2.36, N 2.57, N 2.64, Si 2.66, N 2.73, Si 2.89", "guest's_Bader_charge_e": -0.12, "cell's_moment_μB": 2.0, "guest's_Hirshfeld_moment_μB": 1.52, "highest_filled_level": {"over_the_film's_valence_edge_eV": 1.11, "share_on_the_guest": 0.53}, "lowest_empty_level": {"over_the_film's_valence_edge_eV": 2.47, "share_on_the_guest": 0.65}, "film's_strain_energy_eV": 4.7, "atoms_within_3.6_Å_of_the_guest_xyz": "N 0.97 0.10 1.78; Si 1.97 0.34 -1.03; N -1.88 -1.43 0.02; N -1.65 0.76 -1.82; N -1.90 0.62 1.72; Si -1.84 -1.00 -1.64; Si -0.36 0.74 2.57; N -0.34 -1.75 -2.06; N 1.46 1.91 -1.59; Si -0.06 1.67 -2.36; Si -2.91 -0.62 1.14; N 2.15 -0.68 -2.39; Si -1.58 -2.75 1.24; Si 0.68 -0.96 -3.22; Si 0.39 -3.18 -1.33; Si 2.18 -0.86 2.60; N -0.14 -3.49 0.26"}, "hops": [{"top_eV": 1.64, "neighbours_at_the_top_Å": "N 1.88, N 2.02, Si 2.35, Si 2.38, N 2.51, Si 2.53, N 2.70", "next_site_eV": 0.36, "neighbours_there_Å": "N 1.89, N 1.99, Si 2.37, Si 2.39, N 2.48", "guest_moves_Å": 0.7, "film's_largest_move_Å": 1.6}, {"top_eV": 3.65, "neighbours_at_the_top_Å": "N 2.05, N 2.19, N 2.33, Si 2.35, Si 2.36, N 2.70", "next_site_eV": 1.28, "neighbours_there_Å": "N 1.85, Si 2.27, N 2.28, Si 2.33, N 2.61", "guest_moves_Å": 5.2, "film's_largest_move_Å": 0.9, "lesser_sites_passed": 6}, {"top_eV": 2.87, "top_is": "the highest point of a pull or a band, as no saddle converged", "neighbours_at_the_top_Å": "N 2.01, N 2.21, Si 2.23, Si 2.28, N 2.32", "next_site_eV": 1.34, "neighbours_there_Å": "N 2.07, N 2.08, N 2.25, N 2.30, Si 2.31, Si 2.34", "guest_moves_Å": 3.0, "film's_largest_move_Å": 1.4, "lesser_sites_passed": 5}, {"top_eV": 2.96, "neighbours_at_the_top_Å": "N 2.07, Si 2.25, Si 2.26, N 2.28, N 2.41, N 2.49, N 2.58, Si 2.59", "next_site_eV": 1.14, "neighbours_there_Å": "N 1.98, N 2.18, N 2.20, Si 2.28, Si 2.43", "guest_moves_Å": 3.0, "film's_largest_move_Å": 1.4, "lesser_sites_passed": 4}, {"top_eV": 3.69, "neighbours_at_the_top_Å": "N 2.03, Si 2.25, N 2.36, N 2.57, N 2.64, Si 2.66, N 2.73, Si 2.89", "next_site_eV": 0.85, "neighbours_there_Å": "N 1.92, N 2.08, Si 2.34, Si 2.35, N 2.41, N 2.73", "guest_moves_Å": 3.8, "film's_largest_move_Å": 0.9, "lesser_sites_passed": 5}, {"top_eV": 2.42, "neighbours_at_the_top_Å": "N 2.09, Si 2.24, Si 2.30, N 2.32, N 2.40, N 2.63", "next_site_eV": 1.02, "neighbours_there_Å": "N 1.96, N 2.23, Si 2.29, N 2.37, Si 2.40, N 2.58", "guest_moves_Å": 2.1, "film's_largest_move_Å": 1.0, "lesser_sites_passed": 1}], "film's_bonds_changed_at_the_end": {"broken": {"Si–N": 2}, "made": {"Si–N": 2}}, "lasting_change_in_the_film_eV": 0.0}}, "cell 3": {"search": "13 paths that a learned potential proposed, 483 pulls (161 of them drawing together atoms of the film that had lost a bond) and 28 bands met 204 sites and 50 converged saddles, in 16,676 force calls, of which the last 7,390 gained little or nothing.", "barrier_eV": {"r²SCAN": 4.1, "r²SCAN+rVV10": 4.07, "PBEsol": 3.75, "HSE06": 4.14, "DD-PBE0": 4.15}, "r²SCAN": {"lowest_site": {"film's_bonds_changed": {"broken": {"Si–N": 1}}, "neighbours_Å": "N 2.04, N 2.17, N 2.29, Si 2.29, N 2.32, Si 2.33, Si 2.51, Si 2.60", "guest's_Bader_charge_e": -0.47, "cell's_moment_μB": 0, "highest_filled_level": {"over_the_film's_valence_edge_eV": 0.5, "share_on_the_guest": 0.46}, "film's_strain_energy_eV": 3.68, "atoms_within_3.6_Å_of_the_guest_xyz": "N 1.08 1.00 1.42; N -1.21 -0.35 1.77; N 1.12 0.25 -1.98; Si -2.25 -0.26 -0.33; N -1.30 -0.82 -1.73; Si 0.54 -2.04 0.98; Si 1.92 -1.16 -1.14; Si -0.48 0.46 -2.51; Si -0.24 0.91 2.48; Si 2.35 -0.10 1.70; N 1.38 -2.64 -0.39; N 3.03 -0.34 0.08; N -0.97 2.09 -2.10; N -2.92 1.15 -0.52; Si -2.03 -1.88 1.59; N 1.65 -1.66 2.29; N -2.96 -1.71 0.15; N -0.79 -3.09 1.44"}, "highest_top": {"distance_from_the_lowest_site_Å": 9.8, "film's_bonds_changed_since_then": {"broken": {"Si–N": 1}, "made": {"Si–N": 1}}, "neighbours_Å": "N 2.01, N 2.02, N 2.39, N 2.40, Si 2.40, Si 2.43, Si 2.68", "guest's_Bader_charge_e": -0.05, "cell's_moment_μB": 0, "highest_filled_level": {"over_the_film's_valence_edge_eV": 0.87, "share_on_the_guest": 0.56}, "lowest_empty_level": {"over_the_film's_valence_edge_eV": 2.21, "share_on_the_guest": 0.33}, "film's_strain_energy_eV": 4.01, "atoms_within_3.6_Å_of_the_guest_xyz": "N -1.42 0.47 1.34; N 1.36 -1.42 0.45; N 0.25 -0.76 -2.25; N -1.98 0.76 -1.13; Si 0.06 0.51 2.35; Si -0.60 0.81 -2.21; Si 1.09 -1.90 -1.16; Si 2.43 0.85 0.74; Si -2.25 -1.17 1.08; Si -2.12 1.83 0.26; N 0.48 2.14 -1.95; N 1.60 1.39 2.13; N -1.29 -2.52 1.62; N -1.16 3.17 -0.16; N -2.99 -1.66 -0.42; N 0.09 -0.96 3.37; N 0.34 -3.40 -0.90; Si 2.78 -1.85 1.20"}, "hops": [{"top_eV": 2.63, "neighbours_at_the_top_Å": "N 1.95, N 2.13, Si 2.41, Si 2.52, N 2.62, N 2.66, Si 2.89", "next_site_eV": 0.11, "neighbours_there_Å": "N 2.13, N 2.15, N 2.28, Si 2.35, Si 2.44, N 2.44, Si 2.58", "guest_moves_Å": 1.6, "film's_largest_move_Å": 0.8}, {"top_eV": 2.02, "neighbours_at_the_top_Å": "N 2.17, Si 2.30, N 2.48, Si 2.55", "next_site_eV": 1.26, "neighbours_there_Å": "N 2.09, N 2.25, Si 2.32, Si 2.35, N 2.47, N 2.55", "guest_moves_Å": 2.6, "film's_largest_move_Å": 0.6, "lesser_sites_passed": 2}, {"top_eV": 3.59, "neighbours_at_the_top_Å": "N 1.97, N 2.08, Si 2.18, N 2.21, Si 2.41, N 2.48, Si 2.52, N 2.71", "next_site_eV": 0.12, "neighbours_there_Å": "N 2.01, N 2.02, N 2.12, Si 2.23, Si 2.35", "guest_moves_Å": 3.3, "film's_largest_move_Å": 1.4, "lesser_sites_passed": 5}, {"top_eV": 3.87, "neighbours_at_the_top_Å": "N 2.12, N 2.14, Si 2.19, N 2.23, Si 2.39, N 2.40, Si 2.48, N 2.53", "next_site_eV": 2.24, "neighbours_there_Å": "N 2.16, N 2.17, Si 2.22, N 2.27, N 2.29, Si 2.33", "guest_moves_Å": 3.3, "film's_largest_move_Å": 1.2, "lesser_sites_passed": 6}, {"top_eV": 3.52, "top_is": "a site with next to no barrier beside it", "neighbours_at_the_top_Å": "N 2.12, N 2.13, N 2.13, Si 2.26, Si 2.36, Si 2.37, N 2.55", "next_site_eV": 2.05, "neighbours_there_Å": "N 2.09, N 2.19, N 2.19, Si 2.25, N 2.31, Si 2.36, Si 2.49", "guest_moves_Å": 1.5, "film's_largest_move_Å": 1.3, "lesser_sites_passed": 1}, {"top_eV": 4.1, "neighbours_at_the_top_Å": "N 2.01, N 2.02, N 2.39, N 2.40, Si 2.40, Si 2.43, Si 2.68", "next_site_eV": 2.22, "neighbours_there_Å": "N 2.20, Si 2.23, N 2.24, N 2.25, N 2.27, Si 2.32, N 2.51", "guest_moves_Å": 2.6, "film's_largest_move_Å": 0.7, "lesser_sites_passed": 1}], "film's_bonds_changed_at_the_end": {"broken": {"Si–N": 1}, "made": {"Si–N": 1}}, "lasting_change_in_the_film_eV": 0.0}}, "cell 4": {"search": "8 paths that a learned potential proposed, 460 pulls (149 of them drawing together atoms of the film that had lost a bond) and 14 bands met 203 sites and 27 converged saddles, in 18,187 force calls, of which the last 7,790 gained little or nothing.", "barrier_eV": {"r²SCAN": 5.29, "r²SCAN+rVV10": 5.26, "PBEsol": 4.46, "HSE06": 5.47, "DD-PBE0": 5.47}, "r²SCAN": {"lowest_site": {"film's_bonds_changed": {"broken": {"Si–N": 3}, "made": {"Si–N": 2}}, "neighbours_Å": "N 2.06, Si 2.25, N 2.27, N 2.29, N 2.52", "guest's_Bader_charge_e": -0.03, "cell's_moment_μB": 2.0, "guest's_Hirshfeld_moment_μB": 1.41, "highest_filled_level": {"over_the_film's_valence_edge_eV": 0.86, "share_on_the_guest": 0.67}, "lowest_empty_level": {"over_the_film's_valence_edge_eV": 2.42, "share_on_the_guest": 0.52}, "film's_strain_energy_eV": 2.37, "atoms_within_3.6_Å_of_the_guest_xyz": "N 0.12 -1.10 1.74; Si -1.99 1.05 0.15; N 0.22 1.24 -1.89; N 1.88 1.28 0.26; N 1.10 -2.21 -0.51; Si 1.07 2.39 -0.80; N -1.37 1.78 1.63; Si 0.40 -2.60 1.03; Si 1.22 0.05 -2.77; Si 0.95 -0.57 3.12; Si 0.35 -2.74 -1.98; Si 2.25 1.79 1.86; Si -1.30 1.97 -2.49; N -2.22 2.43 -1.00; N 2.83 0.05 -2.07; N 0.60 -1.55 -3.15; N 0.10 3.58 -0.04; Si 3.21 1.29 -0.96"}, "highest_top": {"distance_from_the_lowest_site_Å": 6.5, "film's_bonds_changed_since_then": {"broken": {"Si–N": 5}, "made": {"Si–N": 4}}, "neighbours_Å": "N 2.15, N 2.17, N 2.18, Si 2.30, Si 2.32, N 2.35, Si 2.44, Si 2.45, Si 2.65", "guest's_Bader_charge_e": -0.48, "cell's_moment_μB": 2.0, "guest's_Hirshfeld_moment_μB": 0.92, "lowest_empty_level": {"over_the_film's_valence_edge_eV": 1.23, "share_on_the_guest": 0.45}, "film's_strain_energy_eV": 6.13, "atoms_within_3.6_Å_of_the_guest_xyz": "N 0.55 -1.87 0.91; N -1.35 1.21 -1.20; N -1.88 -0.04 1.10; Si -1.29 -1.73 0.79; Si 1.69 0.56 1.49; N -1.35 -1.67 -0.95; Si 1.62 -1.72 -0.59; Si -0.62 0.15 -2.36; Si 1.59 1.73 -1.23; Si -2.67 0.63 -0.24; N 2.59 1.20 0.14; N 0.97 0.70 -2.60; N 0.41 2.87 -0.71; N 1.04 1.78 2.47; Si -1.03 2.88 -1.73; N 2.54 -0.74 2.31; N 1.45 -2.72 -1.79; N -1.75 -1.96 2.41; Si 1.68 -2.26 2.22"}, "hops": [{"top_eV": 3.06, "top_is": "the highest point of a pull or a band, as no saddle converged", "neighbours_at_the_top_Å": "N 2.03, N 2.09, N 2.25, Si 2.36", "next_site_eV": 1.84, "neighbours_there_Å": "N 2.07, N 2.12, N 2.23, Si 2.35, Si 2.59, N 2.68", "guest_moves_Å": 1.4, "film's_largest_move_Å": 1.1, "lesser_sites_passed": 3}, {"top_eV": 3.77, "neighbours_at_the_top_Å": "N 2.04, N 2.08, Si 2.42, N 2.58, N 2.71", "next_site_eV": 3.1, "neighbours_there_Å": "N 1.99, N 2.16, Si 2.32, N 2.45, N 2.51", "guest_moves_Å": 0.6, "film's_largest_move_Å": 0.9, "lesser_sites_passed": 2}, {"top_eV": 3.74, "neighbours_at_the_top_Å": "N 2.15, N 2.21, N 2.22, N 2.46, Si 2.48, Si 2.52", "next_site_eV": 3.42, "neighbours_there_Å": "N 2.16, N 2.21, Si 2.27, N 2.27, Si 2.43, N 2.45", "guest_moves_Å": 1.0, "film's_largest_move_Å": 0.9}, {"top_eV": 4.31, "top_is": "the highest point of a pull or a band, as no saddle converged", "neighbours_at_the_top_Å": "N 2.27, N 2.39, N 2.42, N 2.47, Si 3.06", "next_site_eV": 2.46, "neighbours_there_Å": "N 2.08, N 2.12, Si 2.26, N 2.37, N 2.73", "guest_moves_Å": 3.2, "film's_largest_move_Å": 0.6, "lesser_sites_passed": 2}, {"top_eV": 5.29, "neighbours_at_the_top_Å": "N 2.15, N 2.17, N 2.18, Si 2.30, Si 2.32, N 2.35, Si 2.44, Si 2.45, Si 2.65", "next_site_eV": 1.37, "neighbours_there_Å": "N 2.05, N 2.16, Si 2.19, N 2.20, Si 2.50, N 2.52", "guest_moves_Å": 4.1, "film's_largest_move_Å": 1.7, "lesser_sites_passed": 3}, {"top_eV": 3.29, "neighbours_at_the_top_Å": "N 2.17, Si 2.19, N 2.25, N 2.29, N 2.39, Si 2.39", "next_site_eV": 3.12, "neighbours_there_Å": "N 2.15, N 2.17, Si 2.28, Si 2.48, N 2.52, Si 2.62, N 2.71", "guest_moves_Å": 2.4, "film's_largest_move_Å": 1.5, "lesser_sites_passed": 1}], "film's_bonds_changed_at_the_end": {"broken": {"Si–N": 3}, "made": {"Si–N": 3}}, "lasting_change_in_the_film_eV": -0.21}}}, "doubts": ["Some of these results are doubtful; see the notes after them."], "notes_on_the_results": {"doubts": ["At the lowest site in cell 1, the guest binds to or undoes a flaw of the cell's own (N with 2 bonds, N with 4 bonds, Si with 5 bonds), which may hold some of the charge, and may be rarer in a real film.", "At the lowest site in cell 2, the guest binds to or undoes a flaw of the cell's own (N with 2 bonds, N with 4 bonds), which may hold some of the charge, and may be rarer in a real film.", "At the lowest site in cell 3, the guest binds to or undoes a flaw of the cell's own (N with 2 bonds), which may hold some of the charge, and may be rarer in a real film.", "At the lowest site in cell 4, the guest binds to or undoes a flaw of the cell's own (N with 2 bonds, N with 4 bonds), which may hold some of the charge, and may be rarer in a real film."]}, "run_times": ["further relaxations at one charge, in r²SCAN at the searches' cutoff, in our DFT code, 4 runs (113 atoms): 86 to 126 s each on one H100.", "a stretch of the search for hops, in r²SCAN at the searches' cutoff, in our DFT code, 9 runs (113 atoms): 118 to 4,231 s each on one H100.", "searches for saddles and their ends with a learned potential, and not DFT, 8 runs (113 atoms): 446 to 738 s each on one shared H100.", "saddles from proposed paths, in r²SCAN at the searches' cutoff, in our DFT code, 4 runs (113 atoms): 225 to 490 s each on one H100.", "bands that could complete a lower chain, in r²SCAN at the searches' cutoff, in our DFT code, 3 runs (113 atoms): 35 to 67 s each on one H100.", "single points in r²SCAN, with the search for lower states, in our DFT code, 14 runs (112 to 113 atoms): 75 to 1,027 s each on 8 vCPUs (AMD EPYC 9755).", "single points in r²SCAN, then r²SCAN+rVV10, then PBEsol, with the search for lower states, in our DFT code, 9 runs (113 atoms): 146 to 267 s each on 8 vCPUs (AMD EPYC 9755).", "single points in HSE06, then DD-PBE0, with the search for lower states, in our DFT code, 9 runs (113 atoms): 27 to 45 s each on one H100.", "relaxations of the film with the guest taken out, in r²SCAN at the searches' cutoff, in our DFT code, 4 runs (112 atoms): 128 to 238 s each on 4 vCPUs (AMD EPYC 9755)."]}